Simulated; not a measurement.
{"formula": "La6SbO12", "space_group": "R-3", "property": "surface energy and work function", "of": {"face": "(1 0 -1 1)", "termination": "O, with LaO at 0.28 Å beneath it as cut"}, "method": {"name": "r²SCAN on a slab", "program": "dft", "known_error": "In our r²SCAN tests on four faces of Fe and Ni, work functions were 0.25 to 1.0 eV too low, and Fe's mean surface energy matched measurement; other magnets' are untested."}, "notes": ["The slab was started in the crystal's magnetic order, and no other was tried at the face.", "The surface stress is rough: in our test on one face of a metal, it went from 0.8 to 1.9 N/m with the mesh and the thickness.", "The cut breaks 17.3 La–O (2.46 to 2.48 Å) bonds per nm², for the two new faces together.", "The slab is bare and stoichiometric. A learned potential (PET-OMat) chose its cut and starting positions, from which r²SCAN relaxed it. A reconstruction may have been missed, and no other thickness was tried.", "The values leave out spin–orbit coupling.", "The remaining notes are on the crystal's structure and ground state.", "r²SCAN can give a metal moments that are too large, or that the real one lacks, and can choose the wrong order."], "caution": "Some of these results are doubtful; see the notes after them.", "structure": {"cell": {"a": 10.362, "c": 9.907}, "sites": [["La", "18f", 0.051, 0.2581, 0.6534], ["Sb", "3a", 0, 0, 0], ["O", "18f", 0.0383, 0.2275, 0.4043], ["O", "18f", 0.0419, 0.1835, 0.8929]], "relaxed_in": "r²SCAN", "starting_structure": "a calculated one from the Alexandria database", "slab": {"atoms": 38, "thickness_A": 13.3, "surface_cell": {"a": 6.83, "b": 6.83, "gamma": 98.6}}}, "values": {"surface_energy_J_per_m2": 0.94, "work_function_eV": null, "tensile_surface_stress_averaged_over_directions_N_per_m": 0.2, "outer_atoms_move_out_from_slab_middle_A": {"O": 0.03}}, "ground_state": {"method": "r²SCAN", "program": "dft", "energy_above_hull_meV_per_atom": 49, "magnetic_order": "ferromagnetic"}, "notes_on_the_results": {"notes": ["The crystal has next to no gap, but the slab has one of 0.80 eV, and its Fermi level is taken at the middle of that. So its levels are unreliable, and aren't given as values.", "By its gap, even the slab's middle seems to have lost the crystal's carriers. So the surface energy and stress may depend on the slab's thickness, and needn't be a thick crystal's.", "The remaining notes are on the crystal's structure and ground state.", "The ground state's Fermi level lies less than 0.1 eV below a gap of about 4.1 eV, with 1 hole between them for every 19 atoms. The crystal's carriers and moments are those of holes in its anions' p bands. A functional without exact exchange spreads such holes too far, and so can a hybrid on the same symmetric structure. A real crystal would probably trap them, on single anions or in bonds between two, and not be a magnetic metal."]}, "run_times": {"this_property": ["The learned potential PET-OMat, first guess at the structure, which DFT may not use (19 atoms): 10 s on 4 vCPUs (Intel Xeon).", "The learned potential PET-OMat, screening and relaxations of candidate slabs, 5 runs: from 10 s (at most 96 atoms) to 5.8 min (at most 96 atoms, 13 faces) on 16 vCPUs (AMD EPYC), summing to 16 min.", "r²SCAN relaxation in a fixed cell, 3 runs (spin-polarised, cell with vacuum): from 2.3 min (38 atoms, 36 k-points, 8 steps) to 11 min (114 atoms, 12 k-points, 8 steps) on 16 vCPUs (AMD EPYC), summing to 20 min.", "r²SCAN single point, 6 runs (spin-polarised): from 94 s (19 atoms, 640 k-points) to 6.8 min (114 atoms, 24 k-points, cell with vacuum) on 16 vCPUs (AMD EPYC), summing to 19 min.", "r²SCAN single point with band energies, 3 runs (spin-polarised, cell with vacuum): from 2.3 min (38 atoms, 64 k-points, bands at 20 k-points) to 10 min (114 atoms, 24 k-points, bands at 11 k-points) on 16 vCPUs (AMD EPYC), summing to 18 min.", "Together these used 19 vCPU-hours.", "These runs were for 3 cuts of its faces together."]}}